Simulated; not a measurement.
{"material": "amorphous SiO₂/largely crystalline HfO₂ with an oxide layer of 50% Mg and 50% Sc, at 10.9×10¹⁴ cations/cm²", "family": "thinner and thicker dipole layers between amorphous silica and largely crystalline hafnia", "design": {"dopant": "Sc", "codopant": "Mg", "share": 50, "cations": 12}, "added_cations_1e14_per_cm2": {"Mg": 5.44, "Sc": 5.44}, "method": "Learned potentials made this structure. NEP89 quenched the two films, and PET-MAD relaxed them, and then, with every mass set to 25 u, melted the middle of the stack at 5000 K, held it at 3200 K for 4.5 ps, cooled it to 1400 K in 9 ps and then to 100 K, and relaxed it. r²SCAN at 500 eV (PAW, Γ point, dipole correction) then relaxed it for up to 12 steps, towards 0.12 eV/Å. Atoms tagged 0 stayed where the potentials put them, and those tagged 2 moved as one body. The undoped stacks' and crystalline oxides' values were calculated beforehand in the DFT code, with the same PAW files. A threshold shift is the vacuum step of a blank, which is the same stack with a layer of HfO₂, less this stack's. The blank's layer has as many cations as this one. What HSE06 adds to the blank is taken from a blank with eight. No cell was tested for whether bonds still join the silica to the hafnia.", "check_against_measurements": "At this dose the method failed its check. With La, Al and Y, mean shifts from the blank were 0.37 V off, where predicting no shift gives 0.29, though the three came out in the measured order. From the stack with no layer, which wasn't the check's zero, they were 0.20 V off. The measured values were interpolated or scaled from other doses, and the other elements and quantities are unchecked at this one. Measured with Mg alone, in other stacks: −0.2 V (Ritzenthaler et al., ICICDT 2015) and −0.5 V (Sato et al., VLSI Symposium 2008), both at unknown doses. Measured with Sc alone, in other stacks: −0.05 V for a whole film of its oxide, with fixed charge taken out (Adachi et al., ECS Transactions 11(4), 157, 2007).", "limits": "There is no silicon channel, gate metal or fixed charge, and the layer was put at the interface by hand. The potentials have no explicit long-range electrostatics. PET-MAD's energies favour large dipoles more than r²SCAN's do, so it probably exaggerates differences between layers. The slab's free faces can set its gap. The melt's height is fixed by an assumed volume for each oxide, which the added thickness mostly repeats.", "note": "This is one small glass. Its step scatters from glass to glass by 0.6 to 1.2 V, depending on the layer, so only the mean of many is a prediction. A state's shares are as the DFT code divides it among the atoms, and another division would give other shares.", "zero_of_the_shifts": "The blank only adds HfO₂ to HfO₂, which should shift nothing, yet its vacuum step lies 0.41 ± 0.05 V from that of the stack with no layer, for an unknown cause. So the zero of these shifts is unsure by about that much, and those from the blank were mostly more negative than the measured ones.", "threshold_shift_of_all_cells_V": {"mean": -0.558, "standard_error": 0.078, "cells": 127, "mean_from_the_stack_with_no_layer": -0.146}, "r2SCAN": {"vacuum_step_hafnia_less_silica_eV": -1.435, "slab_gap_eV": 4.255, "highest_filled_state_shares": {"Si": 0.04, "O": 0.94, "Hf": 0.0, "Sc": 0.0, "Mg": 0.02}, "lowest_empty_state_shares": {"Si": 0.01, "O": 0.46, "Hf": 0.47, "Sc": 0.05, "Mg": 0.01}, "threshold_shift_V": -0.019, "largest_force_left_eV_per_angstrom": 0.116, "dopants": {"Mg": {"effective_coordination_number": 4.51, "oxygen_bond_angstrom": 2.041, "share_of_its_oxygens_on_Si": 0.67, "share_of_its_oxygens_on_Hf": 0.29}, "Sc": {"effective_coordination_number": 4.74, "oxygen_bond_angstrom": 2.073, "share_of_its_oxygens_on_Si": 0.55, "share_of_its_oxygens_on_Hf": 0.45}}, "Si_O_Si_bridges": 39, "oxygens_on_one_Si": 18, "O_O_bonds": 0}, "structure_from_the_learned_potentials": {"cell_angstrom": [10.5, 10.5, 29.0], "elements": "Si O Si O O O O O O Si O O Si O O O Si O O O Si O O O Si O O O O O Si O Si Si Si Si Si Si O O O O O Si Si O O O Si O O Si O Si Si O O Si O Si O O O O Si O O O O O Si O O O O Hf O O O O Hf O O Hf O Hf Hf O O O O O Hf O Hf O Hf O Hf Hf Hf O Hf O Hf O Hf O Hf O O Hf O O Hf O Hf O O O O O O Hf Hf Hf Hf O O O O Hf O O O O O O O O O Hf O O O Sc O Mg Sc Mg Mg O O Mg O O Sc Mg O Sc O O O O Mg Sc O O O O Sc", "tags": "110101100111101110000000111110101111000111001001001010011001101110010001122221121222121211112112111212122211222112112211121112211222222211112212111111111111111111111111111", "positions_angstrom": [[10.01, 0.462, 12.933], [7.964, 9.236, 16.551], [9.562, 9.841, 6.399], [9.802, 6.747, 12.305], [8.583, 8.67, 5.791], [2.174, 6.485, 11.993], [7.358, 2.766, 12.999], [3.155, 3.699, 7.955], [9.185, 4.072, 5.695], [1.893, 6.494, 10.399], [4.271, 8.92, 9.989], [2.284, 0.163, 9.965], [7.43, 7.666, 9.617], [2.905, 9.26, 7.687], [1.81, 7.991, 9.777], [6.04, 3.743, 9.795], [2.858, 9.216, 9.353], [1.441, 1.63, 7.39], [7.373, 2.01, 5.874], [2.531, 6.176, 7.404], [7.741, 3.559, 6.326], [5.068, 5.57, 7.684], [2.299, 7.861, 5.464], [6.284, 1.317, 8.146], [1.722, 1.446, 10.766], [1.358, 2.637, 9.691], [8.986, 7.253, 9.892], [2.716, 2.233, 11.821], [5.799, 5.156, 11.931], [8.574, 0.166, 7.416], [6.686, 5.024, 10.614], [7.752, 3.458, 7.981], [6.053, 7.168, 14.367], [6.885, 2.568, 9.053], [4.967, 0.589, 13.532], [7.35, 1.508, 11.938], [7.122, 0.737, 6.889], [2.515, 6.272, 5.787], [0.587, 4.054, 7.41], [0.526, 0.915, 11.759], [3.771, 10.117, 13.093], [3.207, 5.66, 9.782], [2.121, 0.061, 5.486], [1.067, 1.28, 5.821], [3.163, 2.848, 13.233], [4.037, 5.784, 5.31], [10.129, 0.573, 5.487], [0.493, 5.643, 10.201], [3.575, 5.255, 8.239], [0.416, 9.106, 6.911], [6.018, 0.544, 12.231], [7.108, 8.424, 6.49], [10.164, 4.632, 14.177], [5.492, 5.781, 6.124], [1.964, 9.177, 6.361], [7.143, 8.662, 10.869], [5.149, 7.728, 13.09], [1.657, 3.068, 8.126], [7.347, 8.009, 8.05], [2.127, 3.315, 15.85], [6.478, 6.37, 9.765], [6.373, 9.893, 6.331], [1.84, 4.879, 15.557], [8.34, 4.919, 10.884], [9.551, 6.057, 10.845], [0.985, 2.749, 5.112], [1.237, 5.369, 5.239], [7.54, 1.847, 10.368], [6.233, 7.219, 5.858], [6.572, 4.59, 5.798], [0.334, 4.105, 5.809], [3.585, 4.387, 13.35], [7.723, 9.527, 19.746], [2.45, 8.206, 22.067], [0.687, 3.272, 23.882], [4.198, 7.092, 22.354], [5.944, 5.686, 21.868], [0.379, 9.738, 19.028], [6.023, 1.626, 17.969], [7.703, 0.465, 23.819], [5.929, 0.349, 19.672], [4.194, 3.276, 23.881], [0.693, 0.463, 23.825], [4.192, 1.841, 22.356], [9.481, 1.541, 18.196], [0.698, 7.089, 22.361], [9.7, 5.919, 19.547], [7.69, 3.275, 23.878], [8.58, 4.213, 16.331], [5.845, 9.566, 17.963], [0.577, 1.458, 20.303], [0.781, 6.064, 17.967], [9.441, 4.425, 23.456], [8.035, 1.722, 16.073], [5.778, 5.671, 19.716], [2.437, 0.429, 21.871], [9.296, 0.302, 19.829], [2.477, 1.618, 18.62], [7.874, 3.007, 17.776], [2.44, 4.424, 23.456], [2.228, 10.432, 19.759], [5.942, 2.957, 22.061], [0.855, 8.182, 17.508], [4.191, 5.716, 23.822], [0.688, 1.839, 22.354], [4.205, 8.524, 23.882], [7.494, 8.228, 18.23], [4.539, 1.789, 20.212], [5.944, 4.426, 23.45], [7.698, 8.525, 23.88], [5.949, 8.209, 22.059], [4.18, 8.26, 18.055], [0.704, 6.91, 20.351], [9.442, 5.685, 21.875], [2.418, 5.997, 19.492], [9.998, 1.494, 14.204], [9.452, 9.677, 23.452], [9.452, 8.207, 22.067], [1.268, 4.332, 19.776], [5.733, 5.564, 14.642], [4.117, 9.779, 19.657], [0.703, 8.522, 23.888], [7.584, 7.693, 14.116], [4.393, 2.877, 18.518], [0.68, 2.8, 18.811], [7.694, 1.841, 22.35], [5.951, 9.674, 23.451], [7.731, 6.562, 20.053], [9.371, 7.509, 18.177], [5.946, 0.432, 21.868], [7.69, 5.717, 23.828], [7.698, 7.092, 22.355], [4.195, 0.465, 23.824], [2.44, 2.953, 22.071], [9.447, 0.432, 21.864], [2.435, 5.681, 21.872], [0.09, 7.128, 15.52], [9.329, 4.007, 18.893], [4.231, 6.971, 20.186], [5.942, 6.978, 18.196], [0.692, 5.714, 23.833], [2.45, 9.674, 23.456], [7.676, 1.587, 20.182], [9.441, 2.959, 22.062], [5.453, 0.026, 14.939], [9.24, 8.521, 15.166], [0.828, 2.73, 16.689], [4.056, 6.11, 12.447], [8.83, 3.283, 14.492], [5.719, 3.972, 13.425], [5.305, 9.101, 11.537], [2.863, 8.948, 16.616], [8.529, 0.465, 12.259], [8.537, 8.352, 12.303], [2.213, 2.425, 14.487], [3.541, 3.381, 16.677], [0.926, 6.199, 13.733], [10.373, 5.268, 16.228], [4.652, 2.2, 13.605], [3.756, 5.791, 15.719], [9.971, 9.402, 13.43], [3.44, 6.342, 17.62], [6.272, 4.084, 18.504], [3.995, 4.505, 19.577], [6.604, 0.248, 16.455], [3.7, 8.803, 14.726], [5.176, 7.742, 15.676], [2.306, 8.27, 18.976], [2.82, 7.02, 14.464], [0.086, 9.681, 16.292], [9.976, 1.012, 16.235]]}, "structure_after_r2SCAN": {"cell_angstrom": [10.5, 10.5, 29.0], "elements": "Si O Si O O O O O O Si O O Si O O O Si O O O Si O O O Si O O O O O Si O Si Si Si Si Si Si O O O O O Si Si O O O Si O O Si O Si Si O O Si O Si O O O O Si O O O O O Si O O O O Hf O O O O Hf O O Hf O Hf Hf O O O O O Hf O Hf O Hf O Hf Hf Hf O Hf O Hf O Hf O Hf O O Hf O O Hf O Hf O O O O O O Hf Hf Hf Hf O O O O Hf O O O O O O O O O Hf O O O Sc O Mg Sc Mg Mg O O Mg O O Sc Mg O Sc O O O O Mg Sc O O O O Sc", "tags": "110101100111101110000000111110101111000111001001001010011001101110010001122221121222121211112112111212122211222112112211121112211222222211112212111111111111111111111111111", "positions_angstrom": [[10.207, 0.341, 12.764], [8.379, 9.196, 16.327], [9.562, 9.841, 6.399], [9.938, 6.593, 12.226], [8.583, 8.67, 5.791], [2.292, 6.486, 11.911], [7.565, 2.704, 12.879], [3.155, 3.699, 7.955], [9.185, 4.072, 5.695], [1.958, 6.506, 10.341], [4.321, 8.792, 9.95], [2.456, 0.166, 9.852], [7.504, 7.606, 9.579], [2.905, 9.26, 7.687], [1.826, 8.003, 9.745], [6.081, 3.662, 9.833], [2.927, 9.175, 9.322], [1.441, 1.63, 7.39], [7.373, 2.01, 5.874], [2.531, 6.176, 7.404], [7.741, 3.559, 6.326], [5.068, 5.57, 7.684], [2.299, 7.861, 5.464], [6.284, 1.317, 8.146], [1.88, 1.421, 10.656], [1.381, 2.635, 9.678], [9.066, 7.209, 9.881], [2.967, 2.182, 11.619], [5.997, 5.169, 11.882], [8.574, 0.166, 7.416], [6.82, 4.959, 10.543], [7.752, 3.458, 7.981], [6.279, 7.091, 14.231], [6.932, 2.535, 9.036], [5.201, 0.551, 13.372], [7.554, 1.46, 11.811], [7.122, 0.737, 6.889], [2.515, 6.272, 5.787], [0.587, 4.054, 7.41], [0.735, 0.842, 11.644], [4.008, 10.074, 12.92], [3.292, 5.681, 9.774], [2.121, 0.061, 5.486], [1.067, 1.28, 5.821], [3.396, 2.788, 13.03], [4.037, 5.784, 5.31], [10.129, 0.573, 5.487], [0.606, 5.603, 10.083], [3.575, 5.255, 8.239], [0.416, 9.106, 6.911], [6.216, 0.517, 12.058], [7.108, 8.424, 6.49], [10.443, 4.433, 13.987], [5.492, 5.781, 6.124], [1.964, 9.177, 6.361], [7.217, 8.596, 10.821], [5.337, 7.663, 12.985], [1.657, 3.068, 8.126], [7.347, 8.009, 8.05], [2.412, 3.2, 15.618], [6.601, 6.276, 9.665], [6.373, 9.893, 6.331], [2.094, 4.756, 15.34], [8.471, 4.814, 10.745], [9.665, 5.961, 10.759], [0.985, 2.749, 5.112], [1.237, 5.369, 5.239], [7.738, 1.83, 10.252], [6.233, 7.219, 5.858], [6.572, 4.59, 5.798], [0.334, 4.105, 5.809], [3.773, 4.336, 13.154], [8.133, 9.415, 19.484], [2.887, 8.094, 21.763], [1.124, 3.16, 23.578], [4.636, 6.98, 22.05], [6.381, 5.574, 21.564], [0.777, 9.622, 18.7], [6.37, 1.502, 17.697], [8.14, 0.353, 23.515], [6.332, 0.241, 19.383], [4.632, 3.164, 23.577], [1.13, 0.351, 23.521], [4.629, 1.729, 22.052], [9.876, 1.411, 17.947], [1.136, 6.977, 22.057], [10.112, 5.804, 19.272], [8.127, 3.163, 23.574], [8.866, 4.115, 16.144], [6.262, 9.44, 17.71], [1.008, 1.318, 20.011], [1.183, 5.956, 17.707], [9.878, 4.313, 23.152], [8.374, 1.611, 15.88], [6.187, 5.554, 19.422], [2.874, 0.317, 21.567], [9.716, 0.161, 19.544], [2.889, 1.515, 18.324], [8.24, 2.855, 17.576], [2.878, 4.312, 23.152], [2.646, 10.315, 19.446], [6.379, 2.845, 21.757], [1.264, 8.072, 17.228], [4.628, 5.604, 23.518], [1.126, 1.727, 22.05], [4.642, 8.412, 23.578], [7.896, 8.109, 17.981], [4.939, 1.684, 19.93], [6.381, 4.314, 23.146], [8.135, 8.413, 23.576], [6.386, 8.097, 21.755], [4.59, 8.146, 17.76], [1.1, 6.826, 20.06], [9.879, 5.573, 21.571], [2.819, 5.895, 19.225], [10.247, 1.346, 14.039], [9.889, 9.565, 23.147], [9.889, 8.095, 21.763], [1.646, 4.231, 19.505], [5.966, 5.492, 14.534], [4.526, 9.679, 19.365], [1.14, 8.41, 23.584], [7.802, 7.595, 13.963], [4.758, 2.762, 18.239], [1.058, 2.691, 18.557], [8.131, 1.729, 22.046], [6.388, 9.562, 23.147], [8.139, 6.472, 19.78], [9.75, 7.364, 17.876], [6.383, 0.32, 21.564], [8.127, 5.605, 23.524], [8.135, 6.98, 22.051], [4.632, 0.353, 23.52], [2.877, 2.841, 21.766], [9.884, 0.32, 21.56], [2.872, 5.569, 21.568], [0.372, 6.953, 15.29], [9.736, 3.889, 18.624], [4.662, 6.867, 19.892], [6.362, 6.84, 17.893], [1.13, 5.602, 23.528], [2.887, 9.562, 23.152], [8.1, 1.492, 19.861], [9.878, 2.847, 21.758], [5.734, -0.019, 14.746], [9.552, 8.357, 14.939], [1.145, 2.592, 16.46], [4.209, 6.081, 12.275], [9.088, 3.137, 14.345], [5.942, 3.922, 13.311], [5.403, 9.074, 11.45], [3.183, 8.87, 16.401], [8.73, 0.418, 12.104], [8.699, 8.224, 12.137], [2.452, 2.312, 14.26], [3.85, 3.303, 16.403], [1.164, 6.016, 13.596], [10.651, 5.119, 16.05], [4.877, 2.16, 13.438], [4.012, 5.65, 15.508], [10.154, 9.273, 13.192], [3.81, 6.242, 17.373], [6.653, 3.94, 18.277], [4.384, 4.407, 19.274], [6.961, 0.139, 16.2], [3.94, 8.698, 14.508], [5.434, 7.711, 15.529], [2.714, 8.156, 18.719], [3.068, 6.91, 14.306], [0.477, 9.511, 15.97], [10.312, 0.823, 16.02]]}, "run_times": ["melt and quench of 2 cells with the learned potential PET-MAD, 64 runs (171 atoms): 2,186 to 6,576 s each on 4 vCPUs (AMD EPYC, Intel Xeon).", "r²SCAN relaxation, 127 runs (171 atoms): 106 to 808 s each on 16 vCPUs (AMD EPYC, Intel Xeon).", "HSE06 single point, 4 runs (171 atoms): 643 to 748 s each on 16 vCPUs (AMD EPYC)."]}